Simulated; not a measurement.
{"formula": "Rb3Cr2PuSe6", "space_group": "C2/m", "property": "band gap", "method": {"name": "HSE06, without phonons or spin–orbit coupling", "program": "dft", "known_error": "We have no test on such magnets, and in our tests on four magnetic dioxides of actinides HSE06 missed the measured gap by 0.3 eV on average."}, "notes": ["The least direct gap is taken within one spin.", "HSE06's band edges were sought on its k-mesh, at points where the ground state's bands lie at or near their edges, and where its own levels pointed to a narrower gap. So a place that symmetry doesn't fix is usually taken from those bands, and is only rough.", "HSE06 can open a false gap in a magnetic chalcogenide, pnictide or intermetallic compound of V, Cr, Fe, Co or Ni that is really a metal, or make a real gap far too wide: in one of our tests three times the measured one.", "HSE06 with spin–orbit coupling isn't set up here for magnets.", "Spin–orbit coupling, which is left out, splits a partly filled f shell, and may change this gap markedly.", "Coordinates of k are in the reciprocal axes of the conventional cell.", "The remaining notes are on the crystal's structure and ground state.", "A partly filled 5f shell has several states in r²SCAN, and a calculation can end in one that is up to 0.1 eV per atom above the lowest, with another gap and another ranking of the magnetic orders.", "r²SCAN puts the filled 5f levels of plutonium too high and the empty ones too low, so the real gap may be much wider than r²SCAN's.", "The ground state's two gaps alone don't show whether spin–orbit coupling has inverted the bands.", "r²SCAN+rVV10 can choose the wrong magnetic order, or give one to a crystal that really has none."], "caution": "The crystal's structure or ground state is in some doubt; see the notes after the results.", "values": {"band_gap_eV": 1.37, "gap_type": "indirect", "valence_top_at": "Γ", "conduction_bottom_at": "near k = (0.53, 0, −0.55)", "least_direct_gap_eV": 1.81, "least_direct_gap_at": "Γ", "band_gap_with_spin_orbit_eV": null}, "structure": {"cell": {"a": 6.923, "b": 11.808, "c": 8.15, "beta": 105.92}, "sites": [["Rb", "2a", 0, 0, 0], ["Rb", "4g", 0, 0.3434, 0], ["Cr", "4h", 0, 0.1678, 0.5], ["Pu", "2d", 0, 0.5, 0.5], ["Se", "4i", 0.1959, 0, 0.6784], ["Se", "8j", 0.2453, 0.3184, 0.6862]], "relaxed_in": "r²SCAN+rVV10", "starting_structure": "a calculated one from the Alexandria database"}, "ground_state": {"method": "r²SCAN+rVV10", "program": "dft", "energy_above_hull_meV_per_atom": 45, "band_gap_eV": 0.49, "band_gap_with_spin_orbit_eV": 0.3, "magnetic_order": "ferromagnetic", "kind_of_order_is_decided_in_this_method": false}, "notes_on_the_results": {"notes": ["Both edges belong to the majority spin.", "The remaining notes are on the crystal's structure and ground state.", "The ground state's moments on plutonium are the spins alone, without the orbital moments that spin–orbit coupling brings. The real moments on plutonium, and their order, may be quite different, or they may vanish.", "The magnetic order is undecided, since the lowest states are too close to rank with confidence.", "The gap depends on the order: in r²SCAN+rVV10 and on the same k-points, another state, with opposed spins and no net moment, has a gap that is 0.13 eV wider."]}, "run_times": {"this_property": ["HSE06 single point with band energies, 2 runs (12 atoms, 3×3×3 k-mesh, bands at 6 k-points, spin-polarised): 17 to 21 min each on 16 vCPUs (Intel Xeon).", "PBEsol+U single point, 2 runs (12 atoms, 12 k-points, spin-polarised): 22 to 23 s each on 4 vCPUs (Intel Xeon).", "PBEsol+U search for the lowest filling of the orbitals (12 atoms, 12 k-points, spin-polarised, light settings): 2.8 min on 4 vCPUs (Intel Xeon).", "Together these used 10 vCPU-hours."]}}